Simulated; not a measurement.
{"formula": "SrCF", "space_group": "C2/m", "property": "point defect", "of": {"defect": "O on F's site"}, "method": {"name": "HSE06 supercell at one k-point, with the atoms held where r²SCAN left them after a search in PBEsol, and corrected for its size", "program": "VASP 6.6.1, with our DFT code for the band gap and the permittivities, and pydefect 0.10.1 for the correction"}, "notes": ["Charges from +1 to −1 were calculated, in a supercell of 48 atoms whose images lie 9.7 Å apart. There, at one mean-value k-point, away from Γ, VASP relaxed ten defect structures with PBEsol, and then, with r²SCAN, the best at each charge that the defect held. A relaxation stops, often at its first step in the second functional, once it is predicted to gain under 4 meV more in the first or 8 meV in the second, and that gain is counted. One that runs out of steps may have up to 50 meV left. The size correction (after Kumagai and Oba) uses a static permittivity of 7.3 to 7.4 by axis.", "The remaining notes are on the crystal's structure and ground state.", "The gap in r²SCAN is typically 20 to 30% too narrow, by our tests."], "caution": "Some of these results are doubtful; see the notes after them.", "values": {"host_band_gap_eV": 5.02, "stable_charges": null, "transition_levels": [{"charges": "+1/-1", "above_valence_band_eV": null, "below_conduction_band_eV": null}]}, "structure": {"cell": {"a": 7.198, "b": 4.097, "c": 7.235, "beta": 95.52}, "sites": [["Sr", "4i", 0.1469, 0, 0.2676], ["C", "4i", 0.453, 0, 0.0682], ["F", "4i", 0.1775, 0, 0.613]], "relaxed_in": "r²SCAN", "starting_structure": "a calculated one from the Alexandria database"}, "ground_state": {"method": "r²SCAN", "program": "our DFT code", "energy_above_hull_meV_per_atom": 16, "magnetic_order": "none"}, "notes_on_the_results": {"notes": ["VASP then ran HSE06 on two of the defect's structures and on the perfect cell, with the atoms held. Those are the states that were stable in r²SCAN or might become so, and the hybrid hasn't tested any other charge. The valence-band top is the perfect cell's highest level, moved by r²SCAN's step from its k-point to the true top, and the gap of 5.0 eV is HSE06's by our DFT code.", "As the Fermi level rises through the gap, the defect's charge seems to go from +1 to −1. (+1/−1) isn't settled: at a charge of 0, the search for a trapped electron found only one that has at most a quarter of its orbital on any one atom, and whose depth this method can't give. Such a carrier can still be a small polaron that one atom shares with its neighbours. By r²SCAN or r²SCAN+rVV10, with the self-interaction taken out, most that we examined had over two thirds of their orbital on seven atoms. Whatever that state's energy, the charges +1 and −1 cross 2.92 eV above the valence-band top and 2.09 eV below the conduction-band bottom, so the donor level is at least that deep. The charge of −1 may not be stable at all, since the state at a charge of 0 may lie lower.", "Counting from the valence-band top, the study from r²SCAN's energies, in the same gap, has (+1/−1) unsettled at 2.76 eV.", "At a charge of −1, it has 4 Sr at 2.38 to 2.41 Å and 3 F at 3.01 Å, where F had 4 Sr at 2.49 to 2.57 Å and 3 F at 2.89 Å. At a charge of +1, it has 1 C at 1.27 Å, 2 Sr at 2.43 to 2.49 Å and 1 F at 3.03 Å, where F had 4 Sr at 2.49 to 2.57 Å and 3 F at 2.89 Å (of which 2 Sr are now 4.11 to 4.45 Å away and 2 F are now 3.50 to 3.63 Å away), and lies 2.3 Å off the site, and one F atom has moved 2.2 Å towards the defect's site.", "At a charge of +1 it has moved so far that it is really an interstitial beside a vacancy. Only the nearest neighbours are listed, so longer bonds may be left out.", "HSE06 often makes so wide a gap too narrow, by a few tenths of an eV or, in the widest, by over 2 eV, so levels may lie further from one edge or both than is given, and one just inside the true gap may be missed."], "on_the_method": {"known_error": "Only two deep acceptors' levels were checked, which were 0.06 and 0.13 eV deeper than measured."}}, "run_times": {"this_property": ["Our DFT code, r²SCAN single point (6 atoms, 96 k-points): 5 s on 4 vCPUs (AMD EPYC).", "Our DFT code, HSE06 single point with band energies (6 atoms, 50 k-points, bands at 2 k-points): 14 s on 16 vCPUs (AMD EPYC).", "Our DFT code, r²SCAN single point with band energies (6 atoms, 192 k-points, bands at 4 k-points): 7 s on 4 vCPUs (AMD EPYC).", "Our DFT code, r²SCAN DFPT Γ-point phonons, permittivity and Born charges with their ground state (6 atoms, 96 k-points, further k-points of its own for the field's response): 11 s on 16 vCPUs (AMD EPYC).", "pydefect, finite-size charge corrections, 23 runs: 2 to 3 s each on 4 vCPUs, summing to 51 s.", "Its runs, timed or not, include those on the perfect crystal, and the semilocal search for the defect's structures."]}}